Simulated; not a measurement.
{"formula": "NdCrOSe2", "space_group": "C2/m", "property": "surface energy and work function", "of": {"face": "(1 0 0)", "terminations": ["Se, with O at 0.29 Å beneath it as cut", "Se, with 2 Cr at 0.55 Å beneath it as cut"]}, "method": {"name": "r²SCAN on a slab", "program": "our DFT code", "known_error": "In our r²SCAN tests on four faces of Fe and Ni, work functions were 0.25 to 1.0 eV too low, and Fe's mean surface energy matched measurement; other magnets' are untested."}, "notes": ["The slab was started in the crystal's magnetic order, and no other was tried at the face.", "The surface stress is rough: in our test on one face of a metal, it went from 0.8 to 1.9 N/m with the mesh and the thickness.", "The moments are sizes, for each element's outermost atoms, however deep those lie. Each is within a sphere whose radius is about 0.4 of its atom's shortest bond, so a change in that bond at the face changes the value by that alone.", "The cut breaks 9.5 Nd–Se (3.24 to 3.25 Å), 6.3 Cr–Se (2.54 Å) and 3.2 Cr–O (1.99 Å) bonds per nm², for the two new faces together.", "The slab's two sides differ, so its energy and stress are their means, and any pair of numbers is in the order of the terminations.", "The slab is bare and stoichiometric. A learned potential (PET-OMat) chose its cut and starting positions, from which r²SCAN relaxed it, with its middle held. A reconstruction may have been missed, and no other thickness was tried.", "The remaining notes are on the crystal's structure and ground state.", "Nd is calculated as trivalent, with its 4f electrons held in the core, so their moment and levels are left out. Its PAW file is pslibrary's, regenerated with an added f projector that was set by agreement with VASP.", "r²SCAN can give a metal moments that are too large, or that the real one lacks, and can choose the wrong order."], "caution": "The crystal's structure or ground state is in some doubt; see the notes after the results.", "values": {"mean_surface_energy_J_per_m2": 1.1, "work_function_eV": [5.37, 4.13], "mean_tensile_surface_stress_averaged_over_directions_N_per_m": 0.9, "outer_atoms_move_out_from_slab_middle_A": [{"Se": 0.04}, {"Se": -0.01}], "moment_within_spheres_of_topmost_atoms_μB": [{"Cr": {"least": 2.47, "greatest": 2.96}}, {"Cr": {"least": 2.49, "greatest": 3.31}}], "their_moment_within_spheres_in_the_crystal_μB": [{"Cr": {"least": 2.49, "greatest": 2.93}}, {"Cr": {"least": 2.49, "greatest": 2.93}}]}, "structure": {"cell": {"a": 11.726, "b": 3.841, "c": 8.253, "beta": 90.38}, "sites": [["Nd", "4i", 0.2291, 0, 0.3052], ["Cr", "2a", 0, 0, 0], ["Cr", "2d", 0, 0.5, 0.5], ["O", "4i", 0.3354, 0, 0.5574], ["Se", "4i", 0.0469, 0, 0.699], ["Se", "4i", 0.3597, 0, 0.9707]], "relaxed_in": "r²SCAN", "starting_structure": "a calculated one from the Open Quantum Materials Database", "slab": {"atoms": 20, "thickness_A": 11.7, "surface_cell": {"a": 3.84, "b": 8.25, "gamma": 90.0}}}, "ground_state": {"method": "r²SCAN", "program": "our DFT code", "energy_above_hull_meV_per_atom": 0, "magnetic_order_without_4f_moments": "antiferromagnetic", "kind_of_order_is_decided_in_this_method": false}, "notes_on_the_results": {"notes": ["Another cut of this face gives 1.01 J/m², as the mean of its two sides.", "The remaining notes are on the crystal's structure and ground state.", "The magnetic order is undecided, since the lowest states are too close to rank with confidence.", "The ground state's bands, in r²SCAN, touch or overlap only slightly, and that functional can close a real gap."]}, "run_times": {"this_property": ["The learned potential PET-OMat, first guess at the structure, which DFT may not use (20 atoms): 9 s on 4 vCPUs (Intel Xeon).", "The learned potential PET-OMat, screening and relaxations of candidate slabs, 5 runs: from 52 s (at most 96 atoms, 1 face) to 5.0 min (at most 96 atoms, 14 faces) on 16 vCPUs, summing to 11 min.", "Our DFT code, r²SCAN relaxation in a fixed cell, 4 runs (spin-polarised, cell with vacuum): from 3.0 min (40 atoms, 40 k-points, 6 steps) to 6.3 min (40 atoms, 30 k-points, 7 steps) on 16 vCPUs (Intel Xeon), summing to 18 min.", "Our DFT code, r²SCAN single point, 8 runs (spin-polarised): from 2.1 min (20 atoms, 600 k-points) to 7.7 min (60 atoms, 45 k-points, cell with vacuum) on 16 vCPUs (Intel Xeon), summing to 30 min.", "Together these used 16 vCPU-hours.", "These runs were for 4 cuts of its faces together."]}}